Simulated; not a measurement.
{"formula": "Ba6AuN3", "space_group": "P2_1/m", "property": "band gap", "method": {"name": "HSE06, without phonons or spin–orbit coupling", "program": "dft", "known_error": "In our tests HSE06 left no gap in two magnets that are measured to have one of about 1 eV or more."}, "notes": ["The calculation keeps the crystal's symmetry, so it could miss a gap that needs orbitals or charges to order, or atoms to pair."], "caution": "The crystal's structure or ground state is in some doubt; see the notes after the results.", "values": {"band_gap_eV": 0.0}, "structure": {"cell": {"a": 11.379, "b": 3.948, "c": 14.644, "beta": 107.24}, "sites": [["Ba", "2e", 0.0128, 0.25, 0.2796], ["Ba", "2e", 0.1449, 0.25, 0.5501], ["Ba", "2e", 0.4717, 0.25, 0.2277], ["Ba", "2e", 0.6327, 0.25, 0.0727], ["Ba", "2e", 0.697, 0.25, 0.6168], ["Ba", "2e", 0.8152, 0.25, 0.8875], ["Au", "2e", 0.1172, 0.25, 0.9128], ["N", "2e", 0.2381, 0.25, 0.2518], ["N", "2e", 0.5381, 0.25, 0.8915], ["N", "2e", 0.9183, 0.25, 0.5805]], "relaxed_in": "r²SCAN+rVV10", "starting_structure": "a calculated one from the Alexandria database"}, "ground_state": {"method": "r²SCAN+rVV10", "program": "dft", "energy_above_hull_meV_per_atom": 39, "band_gap_eV": 0.0, "band_gap_with_spin_orbit_eV": 0.0, "magnetic_order": "ferromagnetic", "kind_of_order_is_decided_in_this_method": false}, "notes_on_the_results": {"notes": ["Neither spin has a gap at the Fermi level in HSE06.", "The remaining notes are on the crystal's structure and ground state.", "The magnetic order is undecided, since no order with opposed spins was tried. DFT often gives a metal weak moments that the real one lacks, so this one's may not be real."]}, "run_times": {"this_property": ["HSE06 single point with band energies (20 atoms, 30 k-points, bands at 9 k-points, spin-polarised): 3.0 min on 32 vCPUs (Intel Xeon)."]}}